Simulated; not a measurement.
{"series": "A molecule parts over two of the surface's atoms (the etchant: HX; the proton's relay: none; the surface: bare NiO(100); the earlier steps: 1 × HX on one O; the atoms to which its halves are drawn: Ni and OH)", "what_changes": "the halogen X", "about": "These values are gathered from the members' own records, and the series may have further members that aren't given here. A pair of members is compared in the methods that have both. The methods disagree on it if two put it in opposite orders, each by more than any stated margin, and it's otherwise too close to tell if one is within that margin. Signs are counted likewise. A percentage is null where the mean size is within the margin. Agreement between methods doesn't show that they're right.", "quantities": [{"quantity": "the barrier from the lowest earlier minimum on the surface to the saddle, in eV", "methods_and_checks": ["Plane-wave PAW DFT on slabs in the DFT code, with no zero-point terms. A learned potential proposed the structures, r²SCAN+rVV10 converged them, and any other method is a single point on those. This sort of step hasn't been checked against measurements. Where 17 saddles from the same search were set against experiments, mostly for small molecules on silicon and metals, r²SCAN+rVV10's energy from the gas was off by 0.38 eV on average (70% of their mean size), and too low in 16. RPBE has no dispersion term, so can put a state that dispersion binds, as it does a large adsorbed molecule, far too high. The methods' agreement is therefore also counted without it."], "members": [{"member": "F", "note": "No path was found."}, {"member": "Cl", "note": "Its own record lists a doubt.", "r²SCAN+rVV10": 1.03, "HSE06-D3(BJ)": 1.02, "rev-vdW-DF2": 0.83, "RPBE": 0.78, "ωB97M-V": 1.12}, {"member": "Br", "note": "Its own record lists a doubt.", "r²SCAN+rVV10": 0.97, "HSE06-D3(BJ)": 0.98, "rev-vdW-DF2": 0.77, "RPBE": 0.75, "ωB97M-V": 1.05}], "agreement": {"margin": 0.03, "all methods but RPBE": {"on_each_member's_sign": {"agree": 2, "disagree": 0}, "on_each_pair's_order": {"agree": 1, "disagree": 0}}, "all methods": {"on_each_member's_sign": {"agree": 2, "disagree": 0}, "on_each_pair's_order": {"agree": 0, "disagree": 0, "too_close_to_tell": 1}}, "HSE06-D3(BJ) against r²SCAN+rVV10": {"on_each_member's_sign": {"agree": 2, "disagree": 0}, "on_each_pair's_order": {"agree": 1, "disagree": 0}, "mean_difference": 0.0, "mean_absolute_difference_as_percent_of_the_mean_size": 1.0, "mean_absolute_difference_in_changes_between_members_as_percent_of_their_mean_size": 33.3}, "rev-vdW-DF2 against r²SCAN+rVV10": {"on_each_member's_sign": {"agree": 2, "disagree": 0}, "on_each_pair's_order": {"agree": 1, "disagree": 0}, "mean_difference": -0.2, "mean_absolute_difference_as_percent_of_the_mean_size": 20.0, "mean_absolute_difference_in_changes_between_members_as_percent_of_their_mean_size": 0.0}, "ωB97M-V against r²SCAN+rVV10": {"on_each_member's_sign": {"agree": 2, "disagree": 0}, "on_each_pair's_order": {"agree": 1, "disagree": 0}, "mean_difference": 0.085, "mean_absolute_difference_as_percent_of_the_mean_size": 8.5, "mean_absolute_difference_in_changes_between_members_as_percent_of_their_mean_size": 16.7}, "RPBE against r²SCAN+rVV10": {"on_each_member's_sign": {"agree": 2, "disagree": 0}, "on_each_pair's_order": {"agree": 0, "disagree": 0, "too_close_to_tell": 1}, "mean_difference": -0.235, "mean_absolute_difference_as_percent_of_the_mean_size": 23.5, "mean_absolute_difference_in_changes_between_members_as_percent_of_their_mean_size": 50.0}}}, {"quantity": "the largest rise on the whole way from the reactants to the products, any desorption included, in eV", "methods_and_checks": ["Plane-wave PAW DFT on slabs in the DFT code, with no zero-point terms. A learned potential proposed the structures, r²SCAN+rVV10 converged them, and any other method is a single point on those. This sort of step hasn't been checked against measurements. Where 17 saddles from the same search were set against experiments, mostly for small molecules on silicon and metals, r²SCAN+rVV10's energy from the gas was off by 0.38 eV on average (70% of their mean size), and too low in 16. RPBE has no dispersion term, so can put a state that dispersion binds, as it does a large adsorbed molecule, far too high. The methods' agreement is therefore also counted without it."], "members": [{"member": "F", "note": "No path was found."}, {"member": "Cl", "note": "Its own record lists a doubt. Once what leaves is taken away, Cl97 moves by 2.7 Å and bonds to Ni73, Ni66 and Ni65. No path with both motions was calculated, and one may rise higher.", "r²SCAN+rVV10": 1.03, "HSE06-D3(BJ)": 1.02, "rev-vdW-DF2": 0.83, "RPBE": 0.78, "ωB97M-V": 1.12}, {"member": "Br", "note": "Its own record lists a doubt. Once what leaves is taken away, Br97 moves by 1.5 Å and bonds to Ni68. No path with both motions was calculated, and one may rise higher.", "r²SCAN+rVV10": 0.97, "HSE06-D3(BJ)": 0.98, "rev-vdW-DF2": 0.77, "RPBE": 0.75, "ωB97M-V": 1.05}], "agreement": {"margin": 0.03, "all methods but RPBE": {"on_each_member's_sign": {"agree": 2, "disagree": 0}, "on_each_pair's_order": {"agree": 1, "disagree": 0}}, "all methods": {"on_each_member's_sign": {"agree": 2, "disagree": 0}, "on_each_pair's_order": {"agree": 0, "disagree": 0, "too_close_to_tell": 1}}, "HSE06-D3(BJ) against r²SCAN+rVV10": {"on_each_member's_sign": {"agree": 2, "disagree": 0}, "on_each_pair's_order": {"agree": 1, "disagree": 0}, "mean_difference": 0.0, "mean_absolute_difference_as_percent_of_the_mean_size": 1.0, "mean_absolute_difference_in_changes_between_members_as_percent_of_their_mean_size": 33.3}, "rev-vdW-DF2 against r²SCAN+rVV10": {"on_each_member's_sign": {"agree": 2, "disagree": 0}, "on_each_pair's_order": {"agree": 1, "disagree": 0}, "mean_difference": -0.2, "mean_absolute_difference_as_percent_of_the_mean_size": 20.0, "mean_absolute_difference_in_changes_between_members_as_percent_of_their_mean_size": 0.0}, "ωB97M-V against r²SCAN+rVV10": {"on_each_member's_sign": {"agree": 2, "disagree": 0}, "on_each_pair's_order": {"agree": 1, "disagree": 0}, "mean_difference": 0.085, "mean_absolute_difference_as_percent_of_the_mean_size": 8.5, "mean_absolute_difference_in_changes_between_members_as_percent_of_their_mean_size": 16.7}, "RPBE against r²SCAN+rVV10": {"on_each_member's_sign": {"agree": 2, "disagree": 0}, "on_each_pair's_order": {"agree": 0, "disagree": 0, "too_close_to_tell": 1}, "mean_difference": -0.235, "mean_absolute_difference_as_percent_of_the_mean_size": 23.5, "mean_absolute_difference_in_changes_between_members_as_percent_of_their_mean_size": 50.0}}}, {"quantity": "the saddle's energy from the gas, in eV", "methods_and_checks": ["Plane-wave PAW DFT on slabs in the DFT code, with no zero-point terms. A learned potential proposed the structures, r²SCAN+rVV10 converged them, and any other method is a single point on those. This sort of step hasn't been checked against measurements. Where 17 saddles from the same search were set against experiments, mostly for small molecules on silicon and metals, r²SCAN+rVV10's energy from the gas was off by 0.38 eV on average (70% of their mean size), and too low in 16. RPBE has no dispersion term, so can put a state that dispersion binds, as it does a large adsorbed molecule, far too high. The methods' agreement is therefore also counted without it."], "members": [{"member": "F", "note": "No path was found."}, {"member": "Cl", "note": "Its own record lists a doubt.", "r²SCAN+rVV10": 0.06, "HSE06-D3(BJ)": 0.16, "rev-vdW-DF2": -0.02, "RPBE": 0.42, "ωB97M-V": 0.37}, {"member": "Br", "note": "Its own record lists a doubt.", "r²SCAN+rVV10": 0.03, "HSE06-D3(BJ)": 0.1, "rev-vdW-DF2": -0.06, "RPBE": 0.43, "ωB97M-V": 0.35}], "agreement": {"margin": 0.03, "all methods but RPBE": {"on_each_member's_sign": {"agree": 0, "disagree": 1, "too_close_to_tell": 1}, "on_each_pair's_order": {"agree": 0, "disagree": 0, "too_close_to_tell": 1}}, "all methods": {"on_each_member's_sign": {"agree": 0, "disagree": 1, "too_close_to_tell": 1}, "on_each_pair's_order": {"agree": 0, "disagree": 0, "too_close_to_tell": 1}}, "HSE06-D3(BJ) against r²SCAN+rVV10": {"on_each_member's_sign": {"agree": 1, "disagree": 0, "too_close_to_tell": 1}, "on_each_pair's_order": {"agree": 0, "disagree": 0, "too_close_to_tell": 1}, "mean_difference": 0.085, "mean_absolute_difference_as_percent_of_the_mean_size": 188.9, "mean_absolute_difference_in_changes_between_members_as_percent_of_their_mean_size": null}, "rev-vdW-DF2 against r²SCAN+rVV10": {"on_each_member's_sign": {"agree": 0, "disagree": 0, "too_close_to_tell": 2}, "on_each_pair's_order": {"agree": 0, "disagree": 0, "too_close_to_tell": 1}, "mean_difference": -0.085, "mean_absolute_difference_as_percent_of_the_mean_size": 188.9, "mean_absolute_difference_in_changes_between_members_as_percent_of_their_mean_size": null}, "ωB97M-V against r²SCAN+rVV10": {"on_each_member's_sign": {"agree": 1, "disagree": 0, "too_close_to_tell": 1}, "on_each_pair's_order": {"agree": 0, "disagree": 0, "too_close_to_tell": 1}, "mean_difference": 0.315, "mean_absolute_difference_as_percent_of_the_mean_size": 700.0, "mean_absolute_difference_in_changes_between_members_as_percent_of_their_mean_size": null}, "RPBE against r²SCAN+rVV10": {"on_each_member's_sign": {"agree": 1, "disagree": 0, "too_close_to_tell": 1}, "on_each_pair's_order": {"agree": 0, "disagree": 0, "too_close_to_tell": 1}, "mean_difference": 0.38, "mean_absolute_difference_as_percent_of_the_mean_size": 844.4, "mean_absolute_difference_in_changes_between_members_as_percent_of_their_mean_size": null}}}, {"quantity": "the adsorption energy, in eV", "methods_and_checks": ["Plane-wave PAW DFT on slabs in the DFT code, with no zero-point terms. A learned potential proposed the structures, r²SCAN+rVV10 converged them, and any other method is a single point on those. This sort of step hasn't been checked against measurements. Where 17 saddles from the same search were set against experiments, mostly for small molecules on silicon and metals, r²SCAN+rVV10's energy from the gas was off by 0.38 eV on average (70% of their mean size), and too low in 16. RPBE has no dispersion term, so can put a state that dispersion binds, as it does a large adsorbed molecule, far too high. The methods' agreement is therefore also counted without it."], "members": [{"member": "F", "note": "Its own record lists a doubt.", "HSE06-D3(BJ)": -1.11, "rev-vdW-DF2": -1.05, "RPBE": -0.7, "ωB97M-V": -1.2}, {"member": "Cl", "note": "Its own record lists a doubt.", "r²SCAN+rVV10": -0.97, "HSE06-D3(BJ)": -0.86, "rev-vdW-DF2": -0.85, "RPBE": -0.36, "ωB97M-V": -0.75}, {"member": "Br", "note": "Its own record lists a doubt.", "r²SCAN+rVV10": -0.94, "HSE06-D3(BJ)": -0.88, "rev-vdW-DF2": -0.83, "RPBE": -0.32, "ωB97M-V": -0.7}]}, {"quantity": "the reaction energy, in eV", "methods_and_checks": ["Plane-wave PAW DFT on slabs in the DFT code, with no zero-point terms. A learned potential proposed the structures, r²SCAN+rVV10 converged them, and any other method is a single point on those. This sort of step hasn't been checked against measurements. Where 17 saddles from the same search were set against experiments, mostly for small molecules on silicon and metals, r²SCAN+rVV10's energy from the gas was off by 0.38 eV on average (70% of their mean size), and too low in 16. RPBE has no dispersion term, so can put a state that dispersion binds, as it does a large adsorbed molecule, far too high. The methods' agreement is therefore also counted without it."], "members": [{"member": "F", "note": "Its own record lists a doubt. It's to the lowest product found. The first search's product gives +0.37 eV in r²SCAN+rVV10. The lowest product also has Ni73–F97 formed, and Ni65–F97 parted, which its energy includes.", "r²SCAN+rVV10": 0.17, "HSE06-D3(BJ)": 0.22, "rev-vdW-DF2": 0.16, "RPBE": -0.06, "ωB97M-V": 0.12}, {"member": "Cl", "note": "Its own record lists a doubt. It's to the lowest product found. The path's own is +0.01 eV in r²SCAN+rVV10. The lowest product also has Ni70–Cl97 formed, which its energy includes.", "r²SCAN+rVV10": -0.08, "HSE06-D3(BJ)": -0.07, "rev-vdW-DF2": -0.51, "RPBE": -0.39, "ωB97M-V": 0.12}, {"member": "Br", "note": "Its own record lists a doubt.", "r²SCAN+rVV10": -0.22, "HSE06-D3(BJ)": -0.26, "rev-vdW-DF2": -0.76, "RPBE": -0.62, "ωB97M-V": 0.01}], "agreement": {"margin": 0.03, "all methods but RPBE": {"on_each_member's_sign": {"agree": 1, "disagree": 1, "too_close_to_tell": 1}, "on_each_pair's_order": {"agree": 2, "disagree": 0, "too_close_to_tell": 1}}, "all methods": {"on_each_member's_sign": {"agree": 0, "disagree": 2, "too_close_to_tell": 1}, "on_each_pair's_order": {"agree": 2, "disagree": 0, "too_close_to_tell": 1}}, "HSE06-D3(BJ) against r²SCAN+rVV10": {"on_each_member's_sign": {"agree": 3, "disagree": 0}, "on_each_pair's_order": {"agree": 3, "disagree": 0}, "mean_difference": 0.00667, "mean_absolute_difference_as_percent_of_the_mean_size": 21.3, "mean_absolute_difference_in_changes_between_members_as_percent_of_their_mean_size": 23.1}, "rev-vdW-DF2 against r²SCAN+rVV10": {"on_each_member's_sign": {"agree": 3, "disagree": 0}, "on_each_pair's_order": {"agree": 3, "disagree": 0}, "mean_difference": -0.327, "mean_absolute_difference_as_percent_of_the_mean_size": 208.5, "mean_absolute_difference_in_changes_between_members_as_percent_of_their_mean_size": 135.9}, "ωB97M-V against r²SCAN+rVV10": {"on_each_member's_sign": {"agree": 1, "disagree": 1, "too_close_to_tell": 1}, "on_each_pair's_order": {"agree": 2, "disagree": 0, "too_close_to_tell": 1}, "mean_difference": 0.127, "mean_absolute_difference_as_percent_of_the_mean_size": 102.1, "mean_absolute_difference_in_changes_between_members_as_percent_of_their_mean_size": 71.8}, "RPBE against r²SCAN+rVV10": {"on_each_member's_sign": {"agree": 2, "disagree": 1}, "on_each_pair's_order": {"agree": 3, "disagree": 0}, "mean_difference": -0.313, "mean_absolute_difference_as_percent_of_the_mean_size": 200.0, "mean_absolute_difference_in_changes_between_members_as_percent_of_their_mean_size": 43.6}}}]}